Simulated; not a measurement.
{"formula": "ThSi2", "space_group": "P6/mmm", "property": "optical response and colour of a metal", "method": {"name": "r²SCAN", "program": "our DFT code", "known_error": "In our tests on 21 metals, its reflectance near 633 nm missed the measured one by 4 percentage points in the median, but by 19 to 28 in copper, TiN and AuAl₂, and in an earlier test by 38 in VN."}, "notes": ["The spectrum is that of independent particles, without local fields or spin–orbit coupling. The free electrons' damping isn't calculated, but taken as 0.1 eV. The transitions between bands are smeared by 0.1 eV, and their lifetimes, which would smooth peaks and dips, are left out.", "A reflectance is a flat surface's at normal incidence, and the colour is that of its mirror reflection in daylight. They and ε are means over polarisations. The film is free-standing and has that mean ε, and the sunlight is AM1.5G. The sphere is far smaller than the wavelength, and a value for a range is a mean over photon energy.", "The lowest plasmon is taken as the first energy at which ε₁ rises through zero with an ε₂ under 2, or under 5 if that zero is sharp. The strongest peak of energy loss can lie far higher. Over 8 eV ε₁ often grazes zero, so the plasmon can be many eV wide, and another zero could have counted. Its energy hasn't been tested against measurement."], "caution": "The crystal's structure or ground state is in some doubt; see the notes after the results.", "structure": {"cell": {"a": 4.113, "c": 4.182}, "sites": [["Th", "1a", 0, 0, 0], ["Si", "2d", "1/3", "2/3", 0.5]], "relaxed_in": "r²SCAN", "starting_structure": "a measured one from the Crystallography Open Database"}, "values": {"unscreened_plasma_energy_of_free_electrons_eV": 5.54, "least_unscreened_plasma_energy_over_polarisations_eV": 4.39, "polarisation_of_plasmon_and_onset": "across c", "lowest_plasmon_eV": 15.6, "interband_onset_eV": null, "reflectance_percent": {"450 nm": 62, "550 nm": 63, "633 nm": 66, "650 nm": 66}, "permittivity_at_633_nm": {"ε1": -16, "ε2": 19}, "interband_ε2": {"0.5 eV": 69, "0.75 eV": 82, "1 eV": 77, "1.25 eV": 56, "1.5 eV": 29, "2 eV": 17, "3 eV": 8.7, "5 eV": 10}, "plasmonic_quality_−ε1/ε2_at_633_nm": 0.84, "colour_CIELAB": {"L*": 84, "a*": 1, "b*": 2, "C*": 2}, "sunlight_absorbed_by_an_opaque_piece_percent": 31, "daylight_through_a_10_nm_film_percent": 27, "width_of_hyperbolic_range_eV": 0.0, "absorption_of_a_small_sphere_in_water_um2_per_um3": {"400 to 700 nm": 14, "700 to 1350 nm": 3.8}, "mean_interband_ε2_from_800_to_2500_nm": 65}, "ground_state": {"method": "r²SCAN", "program": "our DFT code", "energy_above_hull_meV_per_atom": 0, "magnetic_order": "none"}, "notes_on_the_results": {"notes": ["The free electrons' plasma energy is 5.54 eV (6.0 across c and 4.4 along c). The plasmon is given for light polarised across c, where the crystal conducts best. That polarisation's ε₁ first rises through zero at 3.50 eV, but with an ε₂ of 7.3 that is too damped to count as a plasmon. The lowest zero that is sharp, or has little loss, is the plasmon at 15.60 eV.", "Up to 8 eV, the mean ε₂ of the transitions between bands has local peaks of 84 at 0.7 eV and 15 at 4.0 eV. For light polarised across c, the ε₂ of the transitions between bands is already over 1 at 0.3 eV, the lowest energy that is looked at, so no onset is given. A clear window, in which it stays under 1 just above the plasmon, is looked for only where the plasmon lies under 5 eV.", "At 633 nm, by axis, ε is −24 + 22i across c and 1.9 + 11i along c. Depending on the polarisation, it reflects 78% across c and 41% along c, a contrast of 37 points.", "Between 0.5 and 5 eV, a small sphere of it in water absorbs with its most prominent peak at 3.31 eV, where its cross-section for each volume is 41 μm² per μm³ and ε is −2.9 + 6.6i for the polarisation that absorbs most. By 5 eV that cross-section has risen further, to 50. The sphere's plasmon needs ε₁ near −3.5 and a small ε₂.", "From 1.82 eV to 3.49 eV, ε₁ is negative for one polarisation and positive for another, and that is the widest of several such stretches. But to count as hyperbolic it has to be larger in size than ε₂ in both, and no such range is 0.05 eV wide. Within that stretch it comes nearest at 2.48 eV, where ε is −14 + 12i across c and 8.2 + 11i along c.", "The remaining notes are on the crystal's structure and ground state.", "Only estimates put some other structures of this formula higher, so one may still be lower. They rest partly on a stored DFT result in VASP's r²SCAN, shifted by a fit to the scale of our DFT code's r²SCAN, and partly on a structure that a learned potential relaxed, and DFT didn't."]}, "run_times": {"this_property": ["Our DFT code, r²SCAN single point with independent-particle optics (3 atoms, 11×11×11 k-mesh, 31 empty bands): 2.1 min on 4 vCPUs (AMD EPYC)."]}}